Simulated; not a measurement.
{"formula": "Sr2Zn2Sn3", "space_group": "Cmcm", "property": "plasma frequency and Fermi velocity", "method": {"name": "r²SCAN", "program": "The DFT code and BoltzTraP2 26.3.1", "known_error": "In our tests on 28 metals, its plasma frequencies missed the measured ones by 13% in the median and were mostly too high, most of all in the magnets Fe and FeSn, at 1.7 and 2.6 times the measured."}, "notes": ["The sums over the Fermi surface are at 300 K, without spin–orbit coupling. The plasma frequency is Drude's, unscreened. All electrons are taken to have one mean free path λ, which isn't calculated. Correlations that make electrons heavier are left out."], "caution": "Some of these results are doubtful; see the notes after them.", "structure": {"cell": {"a": 5.056, "b": 20.478, "c": 7.282}, "sites": [["Sr", "4c", 0, 0.0475, 0.25], ["Sr", "4c", 0, 0.8409, 0.25], ["Zn", "8f", 0, 0.307, 0.5681], ["Sn", "4c", 0, 0.2222, 0.25], ["Sn", "8f", 0, 0.4327, 0.0564]], "relaxed_in": "r²SCAN", "starting_structure": "a calculated one from the Alexandria database"}, "values": {"plasma_frequency_eV": 2.67, "rms_fermi_velocity_1e5_m_per_s": 4.99, "resistivity_times_mean_free_path_1e-16_ohm_m2": 40.9, "lowest_plasma_frequency_eV": 1.81, "highest_plasma_frequency_eV": 3.61, "resistivity_times_mean_free_path_along_best_axis_1e-16_ohm_m2": 24.4, "resistivity_times_mean_free_path_along_worst_axis_1e-16_ohm_m2": 61.9}, "ground_state": {"method": "r²SCAN", "program": "dft", "energy_above_hull_meV_per_atom": 66, "magnetic_order": "none"}, "notes_on_the_results": {"notes": ["The plasma frequency is 3.61 eV along a, 2.25 along b and 1.81 along c, with a root mean square of 2.67. On their own k-mesh, these sums have 0.29 states per eV and atom at the Fermi level.", "The resistivity times λ is 24.4 × 10⁻¹⁶ Ω m² along a, 61.3 along b and 61.9 along c, with a harmonic mean of 40.9.", "A check of the slopes at some points suggests that the interpolation makes the plasma frequency about 5% too low."]}, "run_times": {"this_property": ["r²SCAN single point with band energies, 21 runs (14 atoms, 120 k-points): from 11 s (bands at 50 k-points) to 2.2 min (bands at 1,835 k-points) on 16 vCPUs, summing to 21 min.", "BoltzTraP2, band interpolation and Boltzmann transport, 5 runs (14 atoms, 6 bands): from 3 s (50 irreducible k-points) to 18 s (1,808 irreducible k-points) on 4 vCPUs (AMD EPYC), summing to 36 s.", "BoltzTraP2, band interpolation and Boltzmann transport, 2 runs (14 atoms, 6 bands): 1.7 min (4,680 irreducible k-points) and 9.9 min (12,844 irreducible k-points) on 32 vCPUs.", "Together these used 12 vCPU-hours."]}}